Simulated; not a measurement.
{"formula": "Nb2Ni3Si", "space_group": "R-3m", "property": "relaxed structure and formation energy", "method": {"name": "r²SCAN", "program": "dft", "known_error": "On magnetic metals in our tests, it missed measured formation enthalpies by 0.08 eV per atom and volumes by 2% on average. Its competing phases and elements may have used any of our builds. Put on one zero, their energies agreed within 0.13 meV per atom in nine of ten, but about one magnetic run in fifty ended in another state."}, "notes": ["A learned potential took the relaxation's first steps, and DFT finished it. No distortion of lower symmetry was looked for, except any that an order of spins or orbitals brings, so the crystal may be unstable against one.", "The hull is built from a list of measured and predicted phases of these elements, in the same method. Most of those were relaxed by a learned potential and then loosely by DFT, which in a few left the potential's cell as it was.", "In our tests the cohesive energies of 22 transition metals missed by 0.4 eV per atom on average, and a compound carries its elements' errors in proportion.", "The states at the Fermi level are averaged over about 0.1 eV.", "The formation energy is relative to bcc Nb, ferromagnetic fcc Ni and diamond Si.", "r²SCAN can give a metal moments that are too large, or that the real one lacks, and can choose the wrong order."], "values": {"formation_energy_eV_per_atom": -0.507, "energy_above_hull_meV_per_atom": 4, "cohesive_energy_eV_per_atom": 5.76, "band_gap_eV": 0.0, "states_at_fermi_level_per_eV_per_atom": 0.54, "unenhanced_sommerfeld_coefficient_mJ_per_K2_per_mol_of_atoms": 1.27, "density_g_per_cm3": 8.36, "volume_Å3_per_atom": 12.91, "magnetic_order": "ferromagnetic", "kind_of_order_is_decided_in_this_method": true, "net_moment_μB_per_formula_unit": 2.8, "dimensions_of_bonding": 3, "is_polar": false, "nearest_neighbours_Å": {"Ni–Si": 2.37, "Nb–Ni": 2.78}, "neighbours": {"Nb": "9 Ni (3 at 2.78 and 6 at 2.81 Å), 3 Si at 2.83 Å and 4 Nb (1 at 2.85 and 3 at 2.96 Å)", "Ni": "2 Si at 2.37 Å, 4 Ni at 2.42 Å and 6 Nb (2 at 2.78 and 4 at 2.81 Å) [icosahedron]", "Si": "6 Ni at 2.37 Å and 6 Nb at 2.83 Å [icosahedron]"}, "lowest_mixture_of_other_formulas": [{"formula": "NbNi3", "space_group": "Pmmn", "share_of_atoms": 0.444, "formation_energy_eV_per_atom": -0.281, "structure_is_from": "the Materials Project"}, {"formula": "NbNiSi", "space_group": "Pnma", "share_of_atoms": 0.444, "formation_energy_eV_per_atom": -0.756, "structure_is_from": "the Materials Project"}, {"formula": "Nb4NiSi", "space_group": "P4/nbm", "share_of_atoms": 0.111, "formation_energy_eV_per_atom": -0.446, "structure_is_from": "our own calculations"}], "energy_above_that_mixture_meV_per_atom": 4}, "structure": {"cell": {"a": 4.833, "c": 11.49}, "sites": [["Nb", "6c", 0, 0, 0.3759], ["Ni", "9d", 0.5, 0, 0.5], ["Si", "3a", 0, 0, 0]], "relaxed_in": "r²SCAN", "before_relaxation": {"source": "a calculated one from the Alexandria database", "space_group": "R-3m", "cell": {"a": 4.848, "c": 11.638}, "sites": [["Nb", "6c", 0, 0, 0.3746], ["Ni", "9d", 0.5, 0, 0.5], ["Si", "3a", 0, 0, 0]]}}, "notes_on_the_results": {"notes": ["Another structure of this formula, one from the Materials Project in space group P6_3/mmc, lies 5 meV per atom above the crystal, which counts as a tie, and has nearly the same volume."]}, "run_times": {"relaxation_and_ground_state": ["The learned potential PET-OMat, first guess at the structure, which DFT may not use (6 atoms): 9 s on 4 vCPUs (Intel Xeon).", "r²SCAN single point, 11 runs: from 9 s to 39 s (both of those: 6 atoms, 676 k-points, spin-polarised, light settings) on 4 vCPUs (Intel Xeon), summing to 3.6 min.", "r²SCAN single point, 7 runs (spin-polarised): from 8 s (6 atoms, 676 k-points, light settings) to 52 s (12 atoms, 550 k-points) on 16 vCPUs, summing to 2.2 min.", "r²SCAN relaxation, 4 runs (spin-polarised): from 6 s (6 atoms, 8×8×8 k-mesh, 6 steps) to 17 s (12 atoms, 240 k-points, 6 steps) on 16 vCPUs, summing to 43 s.", "r²SCAN single point with band energies (6 atoms, 1,400 k-points, bands at 288 k-points, spin-polarised): 18 s on 16 vCPUs (Intel Xeon).", "Together these used 66 vCPU-minutes."]}}